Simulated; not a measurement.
{"formula": "Cu5MnBr12", "space_group": "C2/m", "property": "Bader charges", "method": {"name": "r²SCAN+U+rVV10 (U = 3 eV on Cu and 1.7 eV on Mn), with Bader's analysis of the density", "program": "our DFT code", "known_error": "In our tests on over 100 crystals, our DFT code's and VASP's mean charges of an element differed by 0.01 e in the median, and by about 0.3 e at most, in perchlorates, where our DFT code's match a calculation with all the electrons."}, "notes": ["Sites are numbered by element in the order of the structure's list, and are given only where an element's atoms differ by 0.05 e or more.", "A Bader charge is not an oxidation state: in a salt it's usually smaller, and in an alloy it also counts how the atoms share the space.", "Our own script averages the atoms' charges, and gives any maximum of the density on a bond between two like atoms of a non-metal or metalloid to those atoms.", "The remaining notes are on the crystal's structure and ground state.", "In our tests on five chlorides and bromides, the gap in r²SCAN with a U was up to 1.5 eV too narrow.", "r²SCAN+U+rVV10 can choose the wrong magnetic order, or give one to a crystal that really has none.", "Where Cu is beyond divalent, the gap and the moments can be false: r²SCAN with a U gave both to LaCuO₃, whose films are paramagnetic metals (Wang et al., arXiv:2504.07369, 2025)."], "caution": "The crystal's structure or ground state is in some doubt; see the notes after the results.", "values": {"mean_charges_e": {"Cu": 0.81, "Mn": 1.34, "Br": -0.45}, "charges_of_unlike_sites_e": {"Br1": -0.44, "Br2": -0.41, "Br3": -0.52, "Br4": -0.4}, "mean_basin_volumes_Å3": {"Cu": 12.1, "Mn": 12.1, "Br": 31.7}}, "structure": {"cell": {"a": 6.972, "b": 10.6, "c": 12.586, "beta": 102.92}, "sites": [["Cu", "2a", 0, 0, 0], ["Cu", "4g", 0, 0.3327, 0], ["Cu", "4h", 0, 0.1688, 0.5], ["Mn", "2d", 0, 0.5, 0.5], ["Br", "4i", 0.0927, 0, 0.3871], ["Br", "4i", 0.3359, 0, 0.8801], ["Br", "8j", 0.0811, 0.3235, 0.3746], ["Br", "8j", 0.1662, 0.1667, 0.1186]], "relaxed_in": "r²SCAN+U+rVV10 (U = 3 eV on Cu and 1.7 eV on Mn)", "starting_structure": "a calculated one from the Alexandria database"}, "ground_state": {"method": "r²SCAN+U+rVV10", "program": "our DFT code", "energy_above_hull_meV_per_atom": 13, "magnetic_order": "antiferromagnetic"}, "notes_on_the_results": {"notes": ["The remaining notes are on the crystal's structure and ground state.", "The crystal's relaxation moved far from the starting structure.", "In its magnetic order, a distortion strains the crystal by up to 0.3%, which is averaged out in the structure that is given."]}, "run_times": {"this_property": ["Our DFT code, r²SCAN+U+rVV10 single point with Bader charges (36 atoms, 54 k-points, spin-polarised): 2.7 min on 16 vCPUs (Intel Xeon)."]}}